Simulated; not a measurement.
{"formula": "BeAs2", "space_group": "C2/c", "property": "point defect", "of": {"defect": "N on As's site", "site": ["As", "8f", 0.1691, 0.0627, 0.9273]}, "method": {"name": "HSE06 supercell at one k-point, with the atoms held where r²SCAN left them after a search in PBEsol, and corrected for its size", "program": "VASP 6.6.1, with our DFT code for the band gap and the permittivities, and pydefect 0.10.1 for the correction", "known_error": "This sort of defect wasn't checked systematically, but donors' levels deeper than 0.1 eV were 0.3 eV from measured ones on average, and anion vacancies' 0.5 eV."}, "notes": ["An electron that might trap itself beside it wasn't sought. Only the nearest neighbours are listed, so longer bonds may be left out."], "values": {"host_band_gap_eV": 1.01, "stable_charges": [0], "transition_levels": []}, "structure": {"cell": {"a": 10.694, "b": 10.692, "c": 8.369, "beta": 108.61}, "sites": [["Be", "8f", 0.0826, 0.1862, 0.0755], ["Be", "8f", 0.17, 0.4389, 0.4242], ["As", "4e", 0, 0.0746, 0.25], ["As", "4e", 0, 0.5503, 0.25], ["As", "8f", 0.0798, 0.3125, 0.5705], ["As", "8f", 0.1691, 0.0627, 0.9273], ["As", "8f", 0.2381, 0.3122, 0.2504]], "relaxed_in": "r²SCAN", "starting_structure": "a guess, made by putting other elements into another crystal's structure, and relaxing or resizing it with learned potentials"}, "ground_state": {"method": "r²SCAN", "program": "our DFT code", "energy_above_hull_meV_per_atom": 0, "magnetic_order": "none"}, "notes_on_the_results": {"notes": ["Charges from +2 to −2 were calculated, in a supercell of 48 atoms whose images lie 9.9 Å apart. There, at one mean-value k-point, away from Γ, VASP relaxed 19 defect structures with PBEsol, and then, with r²SCAN, the best at each charge that the defect held. A relaxation stops, often at its first step in the second functional, once it is predicted to gain under 4 meV more in the first or 8 meV in the second, and that gain is counted. One that runs out of steps may have up to 50 meV left. The size correction (after Kumagai and Oba) uses a static permittivity of 11.5 to 12.0 by axis. Of three sites it is on the one that is lowest at a charge of 0, by 0.49 and 0.53 eV in PBEsol. Its other charges were started only there, and on another site its levels may differ. Of the five sites that As has, only three were calculated.", "VASP then ran HSE06 on two of the defect's structures and on the perfect cell, with the atoms held. Those are the states that were stable in r²SCAN or might become so, and the hybrid hasn't tested any other charge. The valence-band top is the perfect cell's highest level, moved by r²SCAN's step from its k-point to the true top, and the gap of 1.0 eV is HSE06's by our DFT code.", "The defect is neutral at every Fermi level, with no level found in the gap. No positive state was found to be stable in the gap. No negative state was found to be stable in the gap (though the crossing (0/−2) lies only 0.10 eV inside the conduction band).", "Counting from the valence-band top, the study from r²SCAN's energies, in the same gap, has no level in the gap.", "At a charge of 0, it has 2 Be at 1.75 Å and 2 As at 2.03 to 2.06 Å, where As had 2 Be at 2.21 Å and 2 As at 2.43 Å.", "The remaining notes are on the crystal's structure and ground state.", "At its size, the gap in r²SCAN is typically 20 to 40% too narrow, by our tests, and can be under half the real one."]}, "run_times": {"this_property": ["Our DFT code, r²SCAN single point (24 atoms, 18 k-points): 17 s on 4 vCPUs (AMD EPYC).", "Our DFT code, HSE06 single point with band energies, 2 runs (24 atoms, 45 k-points): 4.1 min (bands at 2 k-points) and 4.5 min (bands at 1 k-point) on 32 vCPUs (AMD EPYC).", "Our DFT code, r²SCAN single point with band energies (24 atoms, 45 k-points, bands at 4 k-points): 12 s on 16 vCPUs (AMD EPYC).", "Our DFT code, r²SCAN DFPT Γ-point phonons, permittivity and Born charges with their ground state (24 atoms, 100 k-points, further k-points of its own for the field's response): 5.8 min on 16 vCPUs (AMD EPYC).", "pydefect, finite-size charge corrections, 17 runs: 2 to 3 s each on 4 vCPUs, summing to 35 s.", "Its runs, timed or not, include those on the perfect crystal, and the semilocal search for the defect's structures."]}}